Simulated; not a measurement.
{"formula": "NH4Cl", "space_group": "P-43m", "property": "relaxed structure and ground state", "method": {"name": "r²SCAN+D4", "program": "dft", "in_general": "The crystal is relaxed with density functional theory in a plane-wave PAW code, using r²SCAN+D4, with spin. That is r²SCAN, a meta-GGA functional, with the D4 correction for dispersion forces. DFT starts from a learned potential's guess (PET-MAD or PET-OMat) where that lies near the starting structure, and from the starting structure too where the guess goes far. A few collinear magnetic orders are tried wherever a moment survives, and the relaxation keeps the starting symmetry unless such an order lowers it. All this is at 0 K, for perfectly ordered crystals, without zero-point energy, spin–orbit coupling or a Hubbard U. D4 adds an attraction between pairs of atoms, whose strength goes by their elements, their numbers of neighbours and their estimated charges, and a term for triples. For many elements the pairs' strength can change abruptly with the number of neighbours, which put steps of up to 40 meV per atom in the energies of their measured crystals as we scaled the cells. Such steps turned up with Be, Na, Mg, K, Ca, Cr, Mn, Fe, Co, Ni, Rb, Sr, Tc, Ru, Pd, In, Sn, Cs, Ba, Eu, Re, Os, Tl and Pb, though seldom with some of them. Smaller ones, of up to about 7 meV per atom, also turned up with some of the other elements, most often Mo and W.", "caveats": ["At room temperature it is cubic, with its NH₄ ions in two orientations at random. This is the cubic form that it takes when cold, in which they all have the same."]}, "values": {"volume_Å3_per_atom": 9.22, "density_g_per_cm3": 1.61, "formation_energy_eV_per_atom": -0.692, "band_gap_eV": 5.81, "least_direct_gap_eV": 5.81, "magnetic_order": "none"}, "structure": {"cell": {"a": 3.81}, "sites": [["N", "1a", 0, 0, 0], ["H", "4e", 0.1563, 0.1563, 0.1563], ["Cl", "1b", 0.5, 0.5, 0.5]], "relaxed_in": "r²SCAN+D4", "starting_structure": "a calculated one from the Materials Project", "before_relaxation": {"space_group": "P-43m", "cell": {"a": 3.809}, "sites": [["N", "1a", 0, 0, 0], ["H", "4e", 0.1567, 0.1567, 0.1567], ["Cl", "1b", 0.5, 0.5, 0.5]]}}, "notes_on_the_results": {"notes": ["Relaxed NH₄Cl: space group P-43m, 6 atoms in the primitive cell, 9.22 Å³ per atom, 1.61 g/cm³", "Neighbours: N has 4 H at 1.03 Å. H has 1 N at 1.03 Å, and faces 1 Cl at 2.27 Å (N–H···Cl 180°). Cl has 4 H at 2.27 Å.", "The strongest bonds, judged by their lengths, form separate NH₄ groups and single Cl atoms, and the shortest contact between those is H–Cl at 2.27 Å. Between atoms other than H it is N–Cl at 3.30 Å.", "Formation energy: −0.692 eV per atom, from N₂ molecules, H₂ molecules and Cl₂ molecules.", "Magnetism: no moments survive from a start with parallel spins.", "Band gap (r²SCAN+D4): 5.81 eV, direct, at Γ."]}, "run_times": {"this_calculation": ["r²SCAN+D4 single point (6 atoms, 256 k-points, spin-polarised): 7 s on 4 vCPUs (Intel Xeon).", "r²SCAN+D4 relaxation, 2 runs (6 atoms): 4 s (256 k-points, 7 steps) and 4 s (686 k-points, 2 steps) on 4 vCPUs (AMD EPYC).", "r²SCAN+D4 single point with band energies, 2 runs (6 atoms, 256 k-points): 3 s (bands at 72 k-points) and 4 s (bands at 3 k-points) on 4 vCPUs.", "Together these used 88 vCPU-seconds."]}}